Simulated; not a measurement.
{"formula": "ScNi6Sn6", "space_group": "P6/mmm", "property": "optical response and colour of a metal", "method": {"name": "r²SCAN", "program": "dft", "known_error": "In our tests on 21 metals, its reflectance near 633 nm missed the measured one by 4 percentage points in the median, but by 19 to 28 in copper, TiN and AuAl₂, and in an earlier test by 38 in VN."}, "notes": ["The spectrum is that of independent particles, without local fields or spin–orbit coupling. The free electrons' damping isn't calculated, but taken as 0.1 eV. The transitions between bands are smeared by 0.1 eV, and their lifetimes, which would smooth peaks and dips, are left out.", "A reflectance is a flat surface's at normal incidence, and the colour is that of its mirror reflection in daylight. They and ε are means over polarisations. The film is free-standing and has that mean ε, and the sunlight is AM1.5G. The sphere is far smaller than the wavelength, and a value for a range is a mean over photon energy. The dip is the lowest clear local minimum from 390 to 750 nm, and its place is only rough.", "The lowest plasmon is taken as the first energy at which ε₁ rises through zero with an ε₂ under 2, or under 5 if that zero is sharp. The strongest peak of energy loss can lie far higher. Over 8 eV ε₁ often grazes zero, so the plasmon can be many eV wide, and another zero could have counted. Its energy hasn't been tested against measurement.", "The remaining notes are on the crystal's structure and ground state.", "r²SCAN puts grey tin, the reference for Sn, about 0.1 eV per atom too far below white tin, the metal (against the real difference in Mehl et al., arXiv:2010.07168). So a metal's formation energy can be about 0.1 eV too high for each Sn atom, as our fit to measured intermetallics also finds, with a wide scatter. That changes its energy above the hull only where elemental Sn is a competing phase."], "structure": {"cell": {"a": 5.358, "c": 8.477}, "sites": [["Sc", "1a", 0, 0, 0], ["Ni", "6i", 0.5, 0, 0.2475], ["Sn", "2c", "1/3", "2/3", 0], ["Sn", "2d", "1/3", "2/3", 0.5], ["Sn", "2e", 0, 0, 0.3312]], "relaxed_in": "r²SCAN", "starting_structure": "a guess, made by putting other elements into another crystal's structure, and relaxing or resizing it with learned potentials"}, "values": {"unscreened_plasma_energy_of_free_electrons_eV": 3.11, "least_unscreened_plasma_energy_over_polarisations_eV": 2.76, "polarisation_of_plasmon_and_onset": "along c", "lowest_plasmon_eV": 15.74, "interband_onset_eV": null, "reflectance_percent": {"450 nm": 48, "550 nm": 51, "633 nm": 50, "650 nm": 49}, "permittivity_at_633_nm": {"ε1": 7.2, "ε2": 21}, "dip_in_reflectance": {"wavelength_nm": 390, "reflectance_percent": 45}, "interband_ε2": {"0.5 eV": 73, "0.75 eV": 31, "1 eV": 26, "1.25 eV": 25, "1.5 eV": 25, "2 eV": 22, "3 eV": 15, "5 eV": 11}, "colour_CIELAB": {"L*": 77, "a*": -1, "b*": 3, "C*": 3}, "sunlight_absorbed_by_an_opaque_piece_percent": 46, "daylight_through_a_10_nm_film_percent": 22, "width_of_hyperbolic_range_eV": 0.0, "absorption_of_a_small_sphere_in_water_um2_per_um3": {"400 to 700 nm": 13, "700 to 1350 nm": 5.4}, "mean_interband_ε2_from_800_to_2500_nm": 32}, "ground_state": {"method": "r²SCAN", "program": "dft", "energy_above_hull_meV_per_atom": 69, "magnetic_order": "none"}, "notes_on_the_results": {"notes": ["The free electrons' plasma energy is 3.11 eV (2.8 across c and 3.7 along c). The plasmon is given for light polarised along c, where the crystal conducts best. That polarisation's ε₁ first rises through zero at 1.31 eV, but with an ε₂ of 20 that is too damped to count as a plasmon. The lowest zero that is sharp, or has little loss, is the plasmon at 15.74 eV.", "For light polarised along c, the ε₂ of the transitions between bands is already over 1 at 0.3 eV, the lowest energy that is looked at, so no onset is given. A clear window, in which it stays under 1 just above the plasmon, is looked for only where the plasmon lies under 5 eV.", "At 633 nm, depending on the polarisation, it reflects 47% across c and 55% along c, a contrast of 8 points.", "The absorption of a small sphere of it in water has no strong, clear peak between 0.5 and 5 eV, but rises to 48 μm² per μm³ by 5 eV. The sphere's plasmon needs ε₁ near −3.5 and a small ε₂.", "From 2.14 eV to 2.61 eV, ε₁ is negative for one polarisation and positive for another, and that is the widest of several such stretches. But to count as hyperbolic it has to be larger in size than ε₂ in both, and no such range is 0.05 eV wide. Within that stretch it comes nearest at 2.44 eV, where ε is 4.3 + 17i across c and −2.4 + 19i along c."]}, "run_times": {"this_property": ["r²SCAN single point with independent-particle optics (13 atoms, 320 k-points, 203 bands, k·p interpolation between the k-points): 4.7 min on 4 vCPUs (Intel Xeon)."]}}